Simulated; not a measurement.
{"formula": "Ti8C3ON3", "space_group": "R-3m", "property": "plasma frequency and Fermi velocity", "method": {"name": "r²SCAN", "program": "The DFT code and BoltzTraP2 26.3.1", "known_error": "In our tests on 28 metals, its plasma frequencies missed the measured ones by 13% in the median and were mostly too high, most of all in the magnets Fe and FeSn, at 1.7 and 2.6 times the measured."}, "notes": ["BoltzTraP2 interpolated the bands from 1024 irreducible k-points. The sums over the Fermi surface are at 300 K, without spin–orbit coupling. The plasma frequency is Drude's, unscreened. All electrons are taken to have one mean free path λ, which isn't calculated. Correlations that make electrons heavier are left out."], "structure": {"cell": {"a": 6.042, "c": 14.72}, "sites": [["Ti", "6c", 0, 0, 0.2485], ["Ti", "18h", 0.1652, 0.8348, 0.5824], ["C", "9d", 0.5, 0, 0.5], ["O", "3b", 0, 0, 0.5], ["N", "9e", 0.5, 0, 0]], "relaxed_in": "r²SCAN", "starting_structure": "a calculated one from the Alexandria database"}, "values": {"plasma_frequency_eV": 3.87, "rms_fermi_velocity_1e5_m_per_s": 3.13, "resistivity_times_mean_free_path_1e-16_ohm_m2": 11.5, "lowest_plasma_frequency_eV": 3.68, "highest_plasma_frequency_eV": 3.96, "resistivity_times_mean_free_path_along_best_axis_1e-16_ohm_m2": 11.1, "resistivity_times_mean_free_path_along_worst_axis_1e-16_ohm_m2": 12.5}, "ground_state": {"method": "r²SCAN", "program": "dft", "energy_above_hull_meV_per_atom": 75, "magnetic_order": "none"}, "notes_on_the_results": {"notes": ["The plasma frequency is 3.96 eV in the ab plane and 3.68 along c, with a root mean square of 3.87. On their own k-mesh, these sums have 0.60 states per eV and atom at the Fermi level.", "The resistivity times λ is 11.1 × 10⁻¹⁶ Ω m² in the ab plane and 12.5 along c, with a harmonic mean of 11.5."]}, "run_times": {"this_property": ["r²SCAN single point with band energies, 7 runs (15 atoms, 7×7×7 k-mesh): from 6 s (bands at 146 k-points) to 19 s (bands at 1,024 k-points) on 16 vCPUs (AMD EPYC), summing to 91 s.", "BoltzTraP2, band interpolation and Boltzmann transport, 4 runs (15 atoms, 6 bands): from 3 s (65 irreducible k-points) to 9 s (1,024 irreducible k-points) on 4 vCPUs (AMD EPYC), summing to 19 s.", "Together these used 26 vCPU-minutes."]}}